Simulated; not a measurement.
{"formula": "Y3Cu2Zn", "space_group": "P-3m1", "property": "electric field gradients and quadrupole couplings", "method": {"name": "r²SCAN", "program": "dft", "known_error": "In our tests on 74 crystals, 83 quadrupole couplings of various elements lay typically 10% from the measured ones, and within 25% four times in five, though small ones can be far off."}, "caution": "Some of these results are doubtful; see the notes after them.", "structure": {"cell": {"a": 4.945, "c": 12.109}, "sites": [["Y", "2c", 0, 0, 0.2456], ["Y", "2d", "1/3", "2/3", 0.079], ["Y", "2d", "1/3", "2/3", 0.5829], ["Cu", "1a", 0, 0, 0], ["Cu", "1b", 0, 0, 0.5], ["Cu", "2d", "1/3", "2/3", 0.8284], ["Zn", "2d", "1/3", "2/3", 0.3296]], "relaxed_in": "r²SCAN", "starting_structure": "a calculated one from the Alexandria database"}, "values": {"sites": null}, "ground_state": {"method": "r²SCAN", "program": "dft", "energy_above_hull_meV_per_atom": 19, "magnetic_order": "none"}, "notes_on_the_results": {"notes": ["The gradients are for atoms at rest. Vzz is the tensor's principal value of largest size, in 10²¹ V/m², and η its asymmetry. C_Q is the size of eQVzz/h, for ⁶³Cu, which has spin 3/2 and Q = −220 mb (Stone, IAEA, INDC(NDS)-0833, 2021). A site's number counts its element's sites in the structure's order. None is given as a value, since a gradient at Cu didn't settle.", "The gradient at Cu1 didn't settle, since its Vzz of about +0.27 changes by 0.10 on a coarser mesh of k-points.", "At Cu2, Vzz = −0.46 along c (towards a neighbouring Y) and η = 0, so ⁶³Cu has C_Q = 2.43 MHz and its NQR line at 1.21 MHz.", "At Cu3, Vzz = +0.29 along c (towards a neighbouring Y) and η = 0, so ⁶³Cu has C_Q = 1.57 MHz and its NQR line at 0.784 MHz. A coarser mesh of k-points changes it by 14%.", "By Löwdin's projections, Cu2's d orbitals hold 9.71 electrons, and dxy + dx²−y² − (dxz + dyz)/2 − dz² is 0.00, with z along the axis of Vzz; Cu3's d orbitals hold 9.70 electrons, and dxy + dx²−y² − (dxz + dyz)/2 − dz² is 0.00, with z along the axis of Vzz. These counts move charge from anions to cations, so they compare only between sites with like neighbours, and to about 0.03 electron. A positive imbalance makes Vzz more positive, but uneven p orbitals, which aren't counted, often outweigh it.", "Vzz at other sites: Y1 +1.03, Y2 −0.63, Y3 −0.36, Zn −0.09.", "At another element's site that isn't called unsure, a coarser mesh of k-points may change the gradient by up to a quarter, or by 0.04 × 10²¹ V/m² where it is small.", "The remaining notes are on the crystal's structure and ground state.", "Another structure of this formula, one from Alexandria in space group P4/mmm, lies 5 meV per atom below the crystal."]}, "run_times": {"this_property": ["r²SCAN single point with electric field gradients (12 atoms, 882 k-points): 21 s on 16 vCPUs (AMD EPYC).", "r²SCAN single point with electric field gradients (12 atoms, 400 k-points): 22 s on 4 vCPUs (AMD EPYC).", "r²SCAN single point (12 atoms, 400 k-points): 30 s on 4 vCPUs (AMD EPYC).", "Together these used 9.1 vCPU-minutes."]}}